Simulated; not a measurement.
{"formula": "La3Cu4Al4", "space_group": "I-43m", "property": "optical response and colour of a metal", "method": {"name": "r²SCAN", "program": "dft", "known_error": "In our tests on 21 metals, its reflectance near 633 nm missed the measured one by 4 percentage points in the median, but by 19 to 28 in copper, TiN and AuAl₂, and in an earlier test by 38 in VN."}, "notes": ["The spectrum is that of independent particles, without local fields or spin–orbit coupling. The free electrons' damping isn't calculated, but taken as 0.1 eV. The transitions between bands are smeared by 0.1 eV, and their lifetimes, which would smooth peaks and dips, are left out.", "A reflectance is a flat surface's at normal incidence, and the colour is that of its mirror reflection in daylight. They and ε are means over polarisations. The film is free-standing and has that mean ε, and the sunlight is AM1.5G. The sphere is far smaller than the wavelength, and a value for a range is a mean over photon energy. The dip is the lowest clear local minimum from 390 to 750 nm, and its place is only rough.", "r²SCAN puts the filled d bands of Cu too high, so any transitions from them begin too low, in a true metal by some tenths of an eV. r²SCAN misplaces the f levels of La, so the transitions from or to them are unreliable.", "The lowest plasmon is taken as the first energy at which ε₁ rises through zero with an ε₂ under 2, or under 5 if that zero is sharp. The strongest peak of energy loss can lie far higher. Over 8 eV ε₁ often grazes zero, so the plasmon can be many eV wide, and another zero could have counted. Its energy hasn't been tested against measurement."], "structure": {"cell": {"a": 7.695}, "sites": [["La", "6b", 0, 0.5, 0.5], ["Cu", "8c", 0.185, 0.185, 0.185], ["Al", "8c", 0.366, 0.366, 0.366]], "relaxed_in": "r²SCAN", "starting_structure": "a calculated one from the Alexandria database"}, "values": {"unscreened_plasma_energy_of_free_electrons_eV": 2.37, "lowest_plasmon_eV": 11.88, "interband_onset_eV": null, "reflectance_percent": {"450 nm": 56, "550 nm": 57, "633 nm": 55, "650 nm": 53}, "permittivity_at_633_nm": {"ε1": 2.5, "ε2": 24}, "dip_in_reflectance": {"wavelength_nm": 670, "reflectance_percent": 51}, "interband_ε2": {"0.5 eV": 47, "0.75 eV": 44, "1 eV": 47, "1.25 eV": 37, "1.5 eV": 25, "2 eV": 25, "3 eV": 11, "5 eV": 7.4}, "colour_CIELAB": {"L*": 80, "a*": 0, "b*": 2, "C*": 2}, "sunlight_absorbed_by_an_opaque_piece_percent": 42, "daylight_through_a_10_nm_film_percent": 22, "absorption_of_a_small_sphere_in_water_um2_per_um3": {"400 to 700 nm": 17, "700 to 1350 nm": 5.0}, "mean_interband_ε2_from_800_to_2500_nm": 40}, "ground_state": {"method": "r²SCAN", "program": "dft", "energy_above_hull_meV_per_atom": 56, "magnetic_order": "none"}, "notes_on_the_results": {"notes": ["The mean ε₁ first rises through zero at 0.36 eV, but with an ε₂ of 62 that is too damped to count as a plasmon. The lowest zero that is sharp, or has little loss, is the plasmon at 11.88 eV.", "Up to 8 eV, the mean ε₂ of the transitions between bands has a local peak of 11 at 4.6 eV. It is already over 1 at 0.3 eV, the lowest energy that is looked at, so no onset is given. A clear window, in which it stays under 1 just above the plasmon, is looked for only where the plasmon lies under 5 eV.", "Between 0.5 and 5 eV, a small sphere of it in water absorbs with its most prominent peak at 4.21 eV, where its cross-section for each volume is 50 μm² per μm³ and ε is −1.5 + 8.5i. By 5 eV that cross-section has risen further, to 71. The sphere's plasmon needs ε₁ near −3.5 and a small ε₂."]}, "run_times": {"this_property": ["r²SCAN single point with independent-particle optics (11 atoms, 7×7×7 k-mesh, 163 bands, k·p interpolation between the k-points): 61 s on 4 vCPUs (AMD EPYC)."]}}